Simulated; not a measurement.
{"formula": "FeGa5", "space_group": "I4/mcm", "property": "relaxed structure and formation energy", "method": {"name": "r²SCAN", "program": "dft", "known_error": "On magnetic metals in our tests, it missed measured formation enthalpies by 0.08 eV per atom and volumes by 2% on average. Its competing phases and elements may have used one too. Put on one zero, their energies agreed within 0.13 meV per atom in nine of ten, but about one magnetic run in fifty ended in another state."}, "notes": ["A learned potential took the relaxation's first steps, and DFT finished it. No distortion of lower symmetry was looked for, except any that an order of spins or orbitals brings, so the crystal may be unstable against one.", "The hull is built from a list of measured and predicted phases of these elements, in the same method. Most of those were relaxed by a learned potential and then loosely by DFT, which in a few left the potential's cell as it was.", "In our tests the cohesive energies of 22 transition metals missed by 0.4 eV per atom on average, and a compound carries its elements' errors in proportion.", "The states at the Fermi level are averaged over about 0.1 eV.", "A label such as Ga1 counts that element's sites, in the structure's order.", "The formation energy is relative to ferromagnetic bcc Fe and α-Ga.", "Our list of phases has no other structure of this formula, so none was compared.", "r²SCAN puts the magnetic metals Cr, Fe and Co too low in energy beside many of their compounds, so one that has been made can seem unstable, most of all where that element is among its competing phases. In our tests, the formation energies of CoSb, Co₂P, Zr₂Co, HfCo₂, FeGe, FeSi and Cr₃Si lay about 0.1 to 0.2 eV per atom above measured ones, but those of Pt's alloys with Cr or Fe (CrPt₃, FePt, FePt₃ and Fe₃Pt) lay about as far below.", "r²SCAN can give a metal moments that are too large, or that the real one lacks, and can choose the wrong order."], "values": {"formation_energy_eV_per_atom": -0.011, "energy_above_hull_meV_per_atom": 57, "cohesive_energy_eV_per_atom": 3.15, "band_gap_eV": 0.0, "states_at_fermi_level_per_eV_per_atom": 0.34, "unenhanced_sommerfeld_coefficient_mJ_per_K2_per_mol_of_atoms": 0.81, "density_g_per_cm3": 7.0, "volume_Å3_per_atom": 15.99, "magnetic_order": "ferromagnetic", "kind_of_order_is_decided_in_this_method": true, "net_moment_μB_per_formula_unit": 1.63, "dimensions_of_bonding": 3, "is_polar": false, "nearest_neighbours_Å": {"Fe–Ga": 2.39}, "neighbours": {"Fe": "10 Ga (2 at 2.39 and 8 at 2.60 Å)", "Ga1": "2 Fe at 2.39 Å (180° apart) and 8 Ga at 2.78 Å", "Ga2": "2 Fe at 2.60 Å and 7 Ga at 2.65 to 2.78 Å"}, "lowest_mixture_of_other_formulas": [{"formula": "FeGa3", "space_group": "P4_2/mnm", "share_of_atoms": 0.667, "formation_energy_eV_per_atom": -0.103, "structure_is_from": "the Materials Project"}, {"formula": "Ga", "share_of_atoms": 0.333}], "energy_above_that_mixture_meV_per_atom": 57}, "structure": {"cell": {"a": 6.342, "c": 9.541}, "sites": [["Fe", "4a", 0, 0, 0.25], ["Ga", "4c", 0, 0, 0], ["Ga", "16l", 0.1523, 0.6523, 0.1458]], "relaxed_in": "r²SCAN", "before_relaxation": {"source": "a guess, made by putting other elements into another crystal's structure, and relaxing or resizing it with learned potentials", "space_group": "I4/mcm", "cell": {"a": 6.317, "c": 9.336}, "sites": [["Fe", "4a", 0, 0, 0.25], ["Ga", "4c", 0, 0, 0], ["Ga", "16l", 0.1547, 0.6547, 0.1471]]}}, "notes_on_the_results": {"notes": ["The relaxed crystal is itself among the listed phases, one built by analogy with a form of NiGa₅."]}, "run_times": {"relaxation_and_ground_state": ["The learned potential PET-OMat, first guess at the structure, which DFT may not use (12 atoms): 7 s on 4 vCPUs (Intel Xeon).", "r²SCAN single point, 8 runs (12 atoms): from 11 s (200 k-points, light settings) to 42 s (144 k-points, spin-polarised, light settings) on 4 vCPUs (AMD EPYC), summing to 2.9 min.", "r²SCAN single point, 11 runs (spin-polarised): from 11 s (24 atoms, 100 k-points, light settings) to 54 s (48 atoms, 64 k-points, light settings) on 16 vCPUs (AMD EPYC), summing to 3.5 min.", "r²SCAN relaxation, 2 runs (spin-polarised): 10 s (12 atoms, 200 k-points, 6 steps) and 27 s (24 atoms, 108 k-points, 5 steps) on 16 vCPUs (AMD EPYC).", "r²SCAN single point with band energies (12 atoms, 8×8×8 k-mesh, bands at 114 k-points, spin-polarised): 27 s on 16 vCPUs (AMD EPYC).", "Together these used 85 vCPU-minutes."]}}